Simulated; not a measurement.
{"formula": "La6CoNiAg2", "space_group": "R-3", "property": "vacancy", "of": {"defect": "Ni vacancy", "charge": 0}, "method": {"name": "r²SCAN supercell, relaxed in a fixed cell", "program": "dft", "known_error": "In 25 pure metals the vacancy's energy was 0.3 eV from the measured one on average and up to 1.1 eV off; no alloy or metallic compound was checked, and of magnetic compounds only two oxides, whose O vacancies were 0.3 and 0.9 eV too high."}, "notes": ["The remaining notes are on the crystal's structure and ground state.", "r²SCAN puts the magnetic metals Cr, Fe and Co too low in energy beside many of their compounds, so one that has been made can seem unstable, most of all where that element is among its competing phases."], "values": {"formation_energy_with_its_atom_put_in_its_element_eV": null, "element_as": null, "change_of_net_moment_muB": null}, "structure": {"cell": {"a": 7.684, "c": 17.44}, "sites": [["La", "18f", 0.0064, 0.407, 0.7496], ["Co", "3a", 0, 0, 0], ["Ni", "3b", 0, 0, 0.5], ["Ag", "6c", 0, 0, 0.2507]], "relaxed_in": "r²SCAN", "starting_structure": "a calculated one from the Alexandria database"}, "ground_state": {"method": "r²SCAN", "program": "dft", "energy_above_hull_meV_per_atom": 86, "magnetic_order": "none"}, "notes_on_the_results": {"notes": ["Its energy isn't settled. The crystal itself has a lower form, into which the defect lets it relax. With the atom put back, the supercell of 50 atoms relaxes to 10 meV per atom under the crystal, or 0.48 eV in all. There Ni has moved furthest, by 1.53 Å, and to within 0.1 Å the space group is P-1. In a metal, so small a gain may come from the sampling of k-points. In a supercell of 50 atoms that repeats every 10.6 Å, the calculation gave 0.66 eV for the vacancy, against ferromagnetic fcc Ni (space group Fm-3m). The vacancy is set against the supercell relaxed without it, which lies 0.48 eV under the undistorted crystal. A lone vacancy's energy in this crystal may be very different, so nothing here counts as a value. A learned potential (PET-OMat) finds the crystal itself ready to distort, as DFT does, so DFT started from the undistorted crystal. Other minima weren't looked for, and one may be lower."]}, "run_times": {"this_property": ["The learned potential PET-OMat, relaxations of a supercell with a vacancy (49 atoms, 1 defect position): 71 s on 16 vCPUs (Intel Xeon).", "r²SCAN relaxation in a fixed cell, 2 runs (12 k-points): 2.7 min (50 atoms, 17 steps) and 3.5 min (49 atoms, 11 steps) on 16 vCPUs.", "r²SCAN single point, 5 runs: from 86 s (10 atoms, 600 k-points) to 6.2 min (49 atoms, 120 k-points) on 16 vCPUs, summing to 18 min.", "r²SCAN single point (10 atoms, 60 k-points): 32 s on 4 vCPUs (Intel Xeon).", "Together these used 6.7 vCPU-hours.", "Its runs, timed or not, include those on the perfect crystal, but not any shared ones behind its element's energy."]}}